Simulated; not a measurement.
{"formula": "CuAlSe2", "space_group": "I-42d", "property": "an insulator's quasiparticle gap, as photoemission measures it", "method": {"name": "G₀W₀, starting from the crystal as relaxed in r²SCAN", "program": "dft", "settings": {"start": "HSE06"}, "as_run": ["G₀W₀ from HSE06, by the DFT code, on the structure that r²SCAN relaxed in the DFT code, with the screening's full dependence on frequency and without spin–orbit coupling or phonons."], "by_quantity": ["band gap, least direct gap: G₀W₀ from HSE06"], "in_general": "One step of many-body perturbation theory corrects a starting functional's band edges for screened exchange and correlation. Excitons, phonons and spin–orbit coupling, which usually lower absorption edges, are left out. Started from r²SCAN it averaged 0.1 eV above 24 simple solids' measured gaps, and started from HSE06 0.3, scattering by 0.2. Those tests extrapolated the basis, where this calculation takes the DFT code's correction for it, and their errors needn't hold where compact d or f levels form a band edge. The DFT code calculates the quasiparticle levels. Our own scripts extrapolate them in k-points, apply the DFT code's correction for the incomplete basis, interpolate the corrections onto the crystal's denser bands, and for heavy atoms may estimate spin–orbit coupling from its effect in r²SCAN."}, "notes": ["G₀W₀ from HSE06, by the DFT code, on the structure that r²SCAN relaxed in the DFT code, with the screening's full dependence on frequency and without spin–orbit coupling or phonons."], "caution": "Some of these results are doubtful; see the notes after them.", "structure": {"cell": {"a": 5.595, "c": 11.049}, "sites": [["Cu", "4a", 0, 0, 0], ["Al", "4b", 0, 0, 0.5], ["Se", "8d", 0.2526, 0.25, 0.125]], "relaxed_in": "r²SCAN", "starting_structure": "a measured one from the Crystallography Open Database"}, "values": {"band_gap_by_G₀W₀_from_HSE06_in_eV": 2.77, "least_direct_gap_by_G₀W₀_from_HSE06_in_eV": 2.77, "excess_of_the_least_direct_gap_over_the_band_gap_by_G₀W₀_from_HSE06_in_eV": 0}, "notes_on_the_results": {"notes": ["Band gap by G₀W₀: 2.77 eV, direct, at Γ.", "In HSE06, G₀W₀'s two edge states lie 2.28 eV apart. With bare exact exchange in place of HSE06's exchange and correlation they would lie 9.7 eV apart, so screening takes back 6.9 eV. The quasiparticles' weights Z are 0.77 at the top and 0.82 at the bottom.", "Convergence: 75 k-points, with the screening and the empty bands cut off at 100 eV, give an unconverged 2.40 eV between the final edge states. Extrapolating the mesh, from 32 and 75 points, changes that by 0.00 eV. The DFT code's own correction for the incomplete basis, taken from two further runs on that finer mesh, one without it and one with it and with the program's own choice of bands and screening cutoff, changes those states' separation by +0.36 eV. The numerical error is about ±0.25 eV, mostly from the basis. That error's share from the basis isn't measured for this crystal, but is taken as 40% of the correction, and at least 0.25 eV.", "The compact d levels of Cu converge very slowly with the basis in GW, so where they form a band edge, the gap rests on the DFT code's correction for that basis, and may be off by a few tenths of an eV. Spin–orbit coupling changes r²SCAN's gap by under 0.02 eV."], "on_the_method": {"caveats": ["The compact d levels of Cu converge very slowly with the basis in GW, so where they form a band edge, the gap rests on the DFT code's correction for that basis, and may be off by a few tenths of an eV.", "The numerical error is about ±0.25 eV, mostly from the basis. That error's share from the basis isn't measured for this crystal, but is taken as 40% of the correction, and at least 0.25 eV."], "uncertainty_of_the_calculation": {"band gap": "0.25 eV"}}}, "run_times": {"this_calculation": ["G₀W₀@HSE06 quasiparticle energies with their ground state (8 atoms, 32 k-points, 447 bands, 100 eV screening cutoff): 4.5 min on 4 vCPUs (Intel Xeon).", "G₀W₀@HSE06 quasiparticle energies with their ground state (8 atoms, 75 k-points, 447 bands, 100 eV screening cutoff): 78 s on 16 vCPUs (AMD EPYC).", "G₀W₀@HSE06 quasiparticle energies without the basis correction, with their ground state (8 atoms, 75 k-points, 447 bands, 100 eV screening cutoff): 89 s on 16 vCPUs (Intel Xeon).", "G₀W₀@HSE06 quasiparticle energies with the basis correction, with their ground state (8 atoms, 75 k-points, 291 bands, 100 eV screening cutoff): 87 s on 16 vCPUs (Intel Xeon).", "r²SCAN single point with band energies, 2 runs (8 atoms, 75 k-points): 5 s (bands at 1 k-point) and 6 s (bands at 15 k-points) on 4 vCPUs (AMD EPYC).", "r²SCAN+SOC single point with band energies (8 atoms, 75 k-points, with a search for the band edges over many further k-points): 10 s on 16 vCPUs (AMD EPYC).", "Together these used 89 vCPU-minutes."]}}